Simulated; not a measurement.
{"formula": "HgCdS2", "space_group": "Pmn2_1", "property": "point defect", "of": {"defect": "interstitial H"}, "method": {"name": "r²SCAN+rVV10 supercell at one k-point, searched from several starting structures in PBEsol, corrected for its size, and set against HSE06's band edges", "program": "VASP 6.6.1, with our DFT code for the band edges and the permittivity, and pydefect 0.10.1 for the correction", "known_error": "Hydrogen's levels were 0.07 eV from measured ones on average in eight semiconductors; formation energies were 0.5 eV off for Schottky and Frenkel pairs, nearly all in halides, and a like calculation of neutral oxygen vacancies was 0.8 eV off."}, "notes": ["Charges from +1 to −1 were calculated, in a supercell of 48 atoms whose images lie 9.9 Å apart. There, at one mean-value k-point, away from Γ, VASP relaxed twelve defect structures with PBEsol, and then, with r²SCAN+rVV10, the best at each charge that the defect held. A relaxation stops, often at its first step in the second functional, once it is predicted to gain under 4 meV more in the first or 8 meV in the second, and that gain is counted. One that runs out of steps may have up to 50 meV left. The size correction (after Kumagai and Oba) uses a static permittivity of 12.4 to 14.1 by axis.", "H₂ is taken as no richer than at 1000 K and 1 bar, and all else is at 0 K. Steam and hydrogen's other gaseous compounds are counted only as solids at 0 K, so in a crystal that hydrogen reduces easily the true formation energy is higher.", "Only its likeliest places were calculated, so a lower one may have been missed. Only the nearest neighbours are listed, so longer bonds may be left out.", "The remaining notes are on the crystal's structure and ground state.", "Without spin–orbit coupling, a narrow gap in r²SCAN+rVV10 of a compound of Sb, Te, Hg or Tl can be too wide as well as too narrow."], "caution": "Some of these results are doubtful; see the notes after them.", "values": {"host_band_gap_eV": 1.24, "stable_charges": [1, 0], "transition_levels": [{"charges": "+1/0", "above_valence_band_eV": 1.23, "below_conduction_band_eV": 0.01, "kind": "shallow donor"}], "formation_energy_with_fermi_level_at_valence_band_top_eV": {"+1": 0.11, "0": 1.35}, "formation_energy_with_fermi_level_in_mid_gap_eV": 0.73, "growth_for_these_energies": {"favours_the_defect": "most", "chemical_potentials_from_elements_at_0_K_eV": {"H": -0.71}, "in_equilibrium_with": ["H₂ gas at 1000 K and 1 bar"]}}, "structure": {"cell": {"a": 4.162, "b": 7.18, "c": 6.78}, "sites": [["Hg", "2a", 0, 0.0849, 0], ["Cd", "2a", 0, 0.4174, 0.4981], ["S", "2a", 0, 0.0846, 0.6222], ["S", "2a", 0, 0.4207, 0.1242]], "relaxed_in": "r²SCAN+rVV10", "starting_structure": "a calculated one from the Alexandria database"}, "ground_state": {"method": "r²SCAN+rVV10", "program": "our DFT code", "energy_above_hull_meV_per_atom": 25, "magnetic_order": "none"}, "notes_on_the_results": {"notes": ["Aligned by the mean electrostatic potential, HSE06's valence-band top lies 0.35 eV below r²SCAN+rVV10's, and its conduction-band bottom 0.29 eV above r²SCAN+rVV10's, whose gap is 0.61 eV with the supercell's settings. These values leave out spin–orbit coupling, which narrows the ground state's gap by 0.02 eV. Unless it is said below, a deep level stays put while those edges move, so its depth changes by that edge's shift.", "The level (+1/0) is shallow: no deeper state of its electron was found by a search that began in PBEsol, and a hydrogen-like model with a calculated band mass of 0.11 free-electron masses binds it by under 0.01 eV.", "At a charge of +1, it has 1 S at 1.35 Å.", "With the Fermi level at the valence-band top, the formation energy is 3.70 eV at a charge of −1. By these runs that charge is never stable, and in a larger cell the defect may not keep it."]}, "run_times": {"this_property": ["Our DFT code, r²SCAN single point, 2 runs (8 atoms): 9 s (54 k-points) and 19 s (180 k-points) on 4 vCPUs (AMD EPYC).", "Our DFT code, r²SCAN single point with band energies (8 atoms, 128 k-points, bands at 142 k-points): 17 s on 16 vCPUs (AMD EPYC).", "Our DFT code, r²SCAN single point with band energies, 2 runs (8 atoms, bands at 4 k-points): 15 s (108 k-points) and 17 s (128 k-points) on 4 vCPUs (AMD EPYC).", "Our DFT code, HSE06 single point (8 atoms, 108 k-points): 58 s on 16 vCPUs (AMD EPYC).", "Our DFT code, r²SCAN DFPT Γ-point phonons, permittivity and Born charges with their ground state (8 atoms, 180 k-points, further k-points of its own for the field's response): 65 s on 16 vCPUs (AMD EPYC).", "pydefect, finite-size charge corrections, 12 runs: 2 to 3 s each on 4 vCPUs (AMD EPYC), summing to 26 s.", "Its runs, timed or not, include those on the perfect crystal, and any on an element, but not those behind its hull of competing phases."]}}